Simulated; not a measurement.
{"formula": "InPuVCl6", "space_group": "P-31c", "property": "magnetic ground state among collinear orders", "method": {"name": "r²SCAN+U (U = 1 eV on Pu and 1 eV on V)", "program": "dft", "known_error": "On oxides and halides with a U in our tests, it told rightly whether a magnet has a net moment or is an antiferromagnet in 158 of 184, missed measured ordered moments by 0.3 μB on average, and gave an order to 10 of 11 that really have none."}, "notes": ["The moments are spins alone, and a site's is that within a sphere whose radius is about 0.4 of its atom's shortest bond.", "The values with spin–orbit coupling rest on a further run, with no atom moved and the spins started along c. All the others leave it out. A small change in an actinide's spin doesn't show that the coupling matters little.", "The moments on plutonium are the spins alone, without the orbital moment, which opposes the spin and is usually as large or larger. The real moments on plutonium, and their order, may be quite different, or they may vanish. With five 5f electrons plutonium's real moment is about 1 μB at most, and with six it is zero, so a larger spin here doesn't mean a larger real moment.", "In our tests on five chlorides and bromides, the gap in r²SCAN with a U was up to 1.5 eV too narrow."], "caution": "Some of these results are doubtful; see the notes after them.", "values": {"magnetic_order": "antiferromagnetic", "kind_of_order_is_decided_in_this_method": true, "net_moment_μB_per_formula_unit": 0.0, "site_moments_μB": {"Pu": [4.72, -4.72], "V": [2.5, -2.5]}, "with_spin_orbit": {"sizes_of_spin_moments_μB": {"Pu": 4.56, "V": 2.5}}, "without_it_on_the_same_k_points": {"sizes_of_spin_moments_μB": {"Pu": 4.72, "V": 2.5}}, "list_of_orders": [{"order": "the ground state's order (spins opposed in none of the Pu–V pairs at 3.92 Å, all at 3.95 Å and all at 6.90 Å)", "energy_meV_per_magnetic_atom": -1.9}, {"order": "spins opposed in none of the Pu–V pairs at 3.92 Å, all at 3.95 Å and half at 6.90 Å", "energy_meV_per_magnetic_atom": -1.9}, {"order": "spins opposed in none of the Pu–V pairs at 3.92 Å, all at 3.95 Å and none at 6.90 Å", "energy_meV_per_magnetic_atom": -1.9}, {"order": "spins opposed in none of the Pu–V pairs at 3.92 Å, half at 3.95 Å and none at 6.90 Å", "energy_meV_per_magnetic_atom": -1.3}, {"order": "parallel spins", "energy_meV_per_magnetic_atom": 0}, {"order": "spins opposed in all of the Pu–V pairs at 3.92 Å, all at 3.95 Å and none at 6.90 Å", "energy_meV_per_magnetic_atom": 0.1}, {"order": "Pu opposed to V (spins opposed in all of the Pu–V pairs at 3.92 Å, all at 3.95 Å and all at 6.90 Å)", "energy_meV_per_magnetic_atom": 0.3}]}, "structure": {"cell": {"a": 6.815, "c": 13.831}, "sites": [["In", "2b", 0, 0, 0], ["Pu", "2c", "1/3", "2/3", 0.25], ["V", "2d", "2/3", "1/3", 0.25], ["Cl", "12i", 0.0254, 0.3767, 0.6438]], "relaxed_in": "r²SCAN+U (U = 1 eV on Pu and 1 eV on V)", "starting_structure": "a calculated one from the Alexandria database"}, "ground_state": {"method": "r²SCAN+U", "program": "dft", "energy_above_hull_meV_per_atom": 39}, "notes_on_the_results": {"notes": ["By their coarse meshes of k-points, the list's energies can be several meV off.", "Spins are opposed in 2/3 of the Pu–V pairs at 3.93 Å. The spins form (102) layers 1.5 to 3.0 Å apart, two up and two down.", "This is the lowest state found from 19 collinear starts. The list's distances and energies, per Pu or V atom, are from rougher runs with fewer k-points, on the structure relaxed from parallel spins. With the two compared states relaxed and with the full k-points, this state lies 2.2 meV per Pu or V atom below parallel spins. The list leaves out further states, from −1.3 up.", "An order of the f orbitals strains the crystal by up to 0.2% and shifts atoms by up to 0.02 Å, which is averaged out in the structure that is given.", "The electrons with a U may settle in several states, and this is the lowest that a search found in this cell. The orbitals with a U have less symmetry than the starting structure, and the atoms were free to follow. A run that starts from free atoms' orbitals, with high parallel spins, ends instead in another insulating state. That lies 13 meV per atom above the lowest state that a search of the orbitals finds, with both on a starting guess that a learned potential had relaxed and DFT hadn't.", "The ground state's band edges weren't searched for again with spin–orbit coupling, so its gap with that may be too wide."]}}